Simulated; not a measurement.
{"formula": "LuYO3", "space_group": "P6_3/mmc", "property": "dielectric response", "method": {"name": "r²SCAN perturbation theory, at 0 K", "program": "dft", "known_error": "In our tests against measurements, in r²SCAN, electronic permittivities of main-group and closed-shell compounds were typically 4% too high (65 crystals), and static ones from 20 to 40 were 16% off (20, mostly measured at room temperature)."}, "notes": ["The indices and the reflectance, at normal incidence, hold well below the gap and above the vibrations, and the polarisability is by Clausius and Mossotti's relation. A single permittivity is a mean over directions, and the single index and the reflectance follow from the mean electronic permittivity. The principal indices are listed lowest first, and the birefringence is their spread.", "Tensors have x along a and y in the plane of a and b, and a Born tensor is that of the atom at its site's listed position, with a row for each direction of the field. An element's sites are numbered in the structure's order.", "The listed frequencies are harmonic, at Γ and transverse, with each degenerate set given once. Stability away from Γ wasn't calculated.", "The remaining notes are on the crystal's structure and ground state.", "The gap in r²SCAN is typically 20 to 30% too narrow, by our tests."], "caution": "The crystal's structure or ground state is in some doubt; see the notes after the results.", "structure": {"cell": {"a": 3.648, "c": 12.694}, "sites": [["Lu", "2c", "1/3", "2/3", 0.25], ["Y", "2a", 0, 0, 0], ["O", "2b", 0, 0, 0.25], ["O", "4f", "1/3", "2/3", 0.0782]], "relaxed_in": "r²SCAN", "starting_structure": "a calculated one from the Materials Project"}, "values": {"static_permittivity": 29.3, "electronic_permittivity": 3.81, "ionic_permittivity": 25.5, "refractive_index": 1.95, "principal_refractive_indices": [1.921, 1.968, 1.968], "birefringence": 0.048, "reflectance_below_the_gap": 0.104, "electronic_polarisability_Å3_per_formula_unit": 8.45, "static_permittivity_tensor": [[14.2, 0, 0], [0, 14.2, 0], [0, 0, 59.5]], "electronic_permittivity_tensor": [[3.87, 0, 0], [0, 3.87, 0], [0, 0, 3.69]], "born_charges_e": [{"site": "Lu", "mean": 3.43, "tensor": [[3.17, 0, 0], [0, 3.17, 0], [0, 0, 3.97]]}, {"site": "Y", "mean": 3.82, "tensor": [[4.1, 0, 0], [0, 4.1, 0], [0, 0, 3.27]]}, {"site": "O1", "mean": -2.24, "tensor": [[-2.52, 0, 0], [0, -2.52, 0], [0, 0, -1.66]]}, {"site": "O2", "mean": -2.51, "tensor": [[-2.37, 0, 0], [0, -2.37, 0], [0, 0, -2.79]]}], "infrared_active_frequencies_cm-1": [75, 93, 247, 262, 437, 549], "permittivity_that_each_adds": [16.6, 0.04, 1.38, 6.26, 0.66, 0.57], "other_optical_frequencies_cm-1": [59, 82, 97, 165, 271, 316, 372, 379, 549, 601, 605, 611], "highest_polar_longitudinal_frequency_cm-1": 653}, "ground_state": {"method": "r²SCAN", "program": "dft", "energy_above_hull_meV_per_atom": 75, "magnetic_order": "none"}, "notes_on_the_results": {"notes": ["Of the 25.5 that the ions add to the mean permittivity, 16.6 comes from the vibration at 75 cm⁻¹ (kinetic energy 56% O and 41% Y) and 6.26 from that at 262 cm⁻¹ (82% O and 17% Y). The polar vibrations' mean frequency, weighted by what each adds and taken over inverse squares, is 92 cm⁻¹.", "The lowest optical vibration's kinetic energy is 93% Lu, and the highest one's 92% O.", "The structure's symmetry forbids piezoelectricity.", "The remaining notes are on the crystal's structure and ground state.", "Another structure of this formula, one built by analogy with a form of TmYO₃, in space group C2, lies 73 meV per atom below the crystal."]}, "run_times": {"this_property": ["r²SCAN DFPT Γ-point phonons, permittivity and Born charges with their ground state (10 atoms, 98 k-points, further k-points of its own for the field's response): 37 s on 4 vCPUs (AMD EPYC)."]}}